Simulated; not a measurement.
{"formula": "Y3Co2Ge4", "space_group": "C2/m", "property": "relaxed structure and formation energy", "method": {"name": "r²SCAN", "program": "dft", "known_error": "On magnetic metals in our tests, it missed measured formation enthalpies by 0.08 eV per atom and volumes by 2% on average. Its competing phases and elements may have used one too. Put on one zero, their energies agreed within 0.13 meV per atom in nine of ten, but about one magnetic run in fifty ended in another state."}, "notes": ["A learned potential took the relaxation's first steps, and DFT finished it. No distortion of lower symmetry was looked for, except any that an order of spins or orbitals brings, so the crystal may be unstable against one.", "The hull is built from a list of measured and predicted phases of these elements, in the same method. Most of those were relaxed by a learned potential and then loosely by DFT, which in a few left the potential's cell as it was.", "In our tests the cohesive energies of 22 transition metals missed by 0.4 eV per atom on average, and a compound carries its elements' errors in proportion.", "The states at the Fermi level are averaged over about 0.1 eV.", "A label such as Y1 counts that element's sites, in the structure's order.", "The formation energy is relative to hcp Y (ferromagnetic in r²SCAN, unlike the real metal; the moments lower it by about 40 meV per atom), ferromagnetic fcc Co (lower in r²SCAN than its usual form) and diamond Ge.", "Our list of phases has no other structure of this formula, so none was compared.", "r²SCAN puts the magnetic metals Cr, Fe and Co too low in energy beside many of their compounds, so one that has been made can seem unstable, most of all where that element is among its competing phases. In our tests, the formation energies of CoSb, Co₂P, Zr₂Co, HfCo₂, FeGe, FeSi and Cr₃Si lay about 0.1 to 0.2 eV per atom above measured ones, but those of Pt's alloys with Cr or Fe (CrPt₃, FePt, FePt₃ and Fe₃Pt) lay about as far below.", "r²SCAN can give a metal moments that are too large, or that the real one lacks, and can choose the wrong order."], "structure": {"cell": {"a": 10.63, "b": 4.159, "c": 8.05, "beta": 107.89}, "sites": [["Y", "2a", 0, 0, 0], ["Y", "4i", 0.3753, 0, 0.3081], ["Co", "4i", 0.3111, 0, 0.6339], ["Ge", "4i", 0.098, 0, 0.4007], ["Ge", "4i", 0.29, 0, 0.9206]], "relaxed_in": "r²SCAN", "before_relaxation": {"source": "a calculated one from the Materials Project", "space_group": "C2/m", "cell": {"a": 10.619, "b": 4.168, "c": 8.029, "beta": 107.79}, "sites": [["Y", "2a", 0, 0, 0], ["Y", "4i", 0.3763, 0, 0.3078], ["Co", "4i", 0.3102, 0, 0.6305], ["Ge", "4i", 0.0981, 0, 0.4007], ["Ge", "4i", 0.2901, 0, 0.9193]]}}, "values": {"formation_energy_eV_per_atom": -0.725, "energy_above_hull_meV_per_atom": 19, "cohesive_energy_eV_per_atom": 4.87, "band_gap_eV": 0.0, "states_at_fermi_level_per_eV_per_atom": 0.46, "unenhanced_sommerfeld_coefficient_mJ_per_K2_per_mol_of_atoms": 1.09, "density_g_per_cm3": 6.62, "volume_Å3_per_atom": 18.82, "magnetic_order": "antiferromagnetic", "kind_of_order_is_decided_in_this_method": true, "net_moment_μB_per_formula_unit": 0.0, "dimensions_of_bonding": 3, "is_polar": false, "nearest_neighbours_Å": {"Co–Ge": 2.35, "Y–Co": 2.91, "Y–Ge": 2.97}, "neighbours": {"Y1": "8 Ge (4 at 2.97, 2 at 3.07 and 2 at 3.34 Å)", "Y2": "4 Co (1 at 2.91, 2 at 3.01 and 1 at 3.22 Å), 8 Ge at 2.97 to 3.25 Å and 1 Y at 3.40 Å", "Co": "4 Ge (2 at 2.35, 1 at 2.39 and 1 at 2.46 Å), 4 Y (1 at 2.91, 2 at 3.01 and 1 at 3.22 Å) and 2 Co at 2.99 Å", "Ge1": "3 Co (2 at 2.35 and 1 at 2.46 Å), 1 Ge at 2.99 Å and 6 Y (3 at 3.07, 2 at 3.08 and 1 at 3.25 Å)", "Ge2": "1 Co at 2.39 Å, 2 Ge at 2.71 Å and 6 Y (5 at 2.97 and 1 at 3.34 Å)"}, "lowest_mixture_of_other_formulas": [{"formula": "YCo2Ge2", "space_group": "I4/mmm", "share_of_atoms": 0.556, "formation_energy_eV_per_atom": -0.557, "structure_is_from": "the Materials Project"}, {"formula": "YGe", "space_group": "Cmcm", "share_of_atoms": 0.444, "formation_energy_eV_per_atom": -0.977, "structure_is_from": "the Materials Project"}], "energy_above_that_mixture_meV_per_atom": 19}, "notes_on_the_results": {"notes": ["The relaxed crystal is itself among the listed phases, one from the Materials Project, and the Materials Project or the COD lists a sample in its space group."]}, "run_times": {"relaxation_and_ground_state": ["r²SCAN single point, 2 runs (9 atoms): 11 s (200 k-points, light settings) and 14 s (60 k-points, spin-polarised) on 4 vCPUs (Intel Xeon).", "r²SCAN single point, 18 runs (spin-polarised): from 9 s (9 atoms, 240 k-points, light settings) to 56 s (18 atoms, 288 k-points) on 16 vCPUs (AMD EPYC), summing to 5.6 min.", "r²SCAN relaxation, 2 runs (spin-polarised): 25 s (9 atoms, 240 k-points, 7 steps) and 43 s (18 atoms, 140 k-points, 6 steps) on 16 vCPUs (AMD EPYC).", "r²SCAN single point with band energies (18 atoms, 288 k-points, bands at 370 k-points, spin-polarised): 2.1 min on 16 vCPUs (AMD EPYC).", "Together these used 2.4 vCPU-hours."]}}